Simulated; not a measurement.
{"formula": "ThRh2Ga", "space_group": "P6_3/mmc", "property": "relaxed structure and formation energy", "method": {"name": "r²SCAN", "program": "our DFT code", "known_error": "On alloys and other crystals with few anions or none in our tests, it missed measured formation enthalpies by 0.05 eV per atom and volumes by 1.5% on average. Its competing phases and elements may have used any of our builds. Put on one zero, their energies agreed within 0.13 meV per atom in nine of ten, but about one magnetic run in fifty ended in another state."}, "notes": ["A learned potential took the relaxation's first steps, and DFT finished it. No distortion of lower symmetry was looked for, except any that an order of spins or orbitals brings, so the crystal may be unstable against one.", "The values with spin–orbit coupling rest on a further run, with no atom moved. All the others leave it out. In our tests on ThN and ThTe, the coupling raised the formation energy by 0.01 eV per atom in our DFT code, but by 0.06 and 0.03 in VASP.", "The hull is built from a list of measured and predicted phases of these elements, in the same method. Most of those were relaxed by a learned potential and then loosely by DFT, which in a few left the potential's cell as it was.", "In our tests the cohesive energies of 22 transition metals missed by 0.4 eV per atom on average, and a compound carries its elements' errors in proportion.", "In our tests the cohesive energies of Th to Cm missed by up to 1 eV per atom.", "The states at the Fermi level are averaged over about 0.1 eV.", "The formation energy is relative to fcc Th, fcc Rh and α-Ga.", "Our list of phases has no other structure of this formula, so none was compared.", "Thorium has no stable isotope, so this crystal is radioactive."], "values": {"formation_energy_eV_per_atom": -0.921, "energy_above_hull_meV_per_atom": 10, "cohesive_energy_eV_per_atom": 5.84, "band_gap_eV": 0.0, "states_at_fermi_level_per_eV_per_atom": 0.53, "unenhanced_sommerfeld_coefficient_mJ_per_K2_per_mol_of_atoms": 1.24, "density_g_per_cm3": 11.2, "volume_Å3_per_atom": 18.81, "magnetic_order": "none", "formation_energy_with_spin_orbit_eV_per_atom": -0.939, "band_gap_with_spin_orbit_eV": 0.0, "states_at_fermi_level_with_spin_orbit_per_eV_per_atom": 0.57, "dimensions_of_bonding": 3, "is_polar": false, "nearest_neighbours_Å": {"Rh–Ga": 2.61, "Th–Rh": 2.96}, "neighbours": {"Th": "8 Rh (6 at 2.96 and 2 at 3.04 Å) and 6 Ga at 3.41 Å", "Rh": "3 Ga at 2.61 Å, 4 Rh (3 at 2.90 and 1 at 3.16 Å) and 4 Th (3 at 2.96 and 1 at 3.04 Å)", "Ga": "6 Rh at 2.61 Å and 6 Th at 3.41 Å [distorted icosahedron]"}, "lowest_mixture_of_other_formulas": [{"formula": "Th5Rh12Ga7", "space_group": "R-3m", "share_of_atoms": 0.462, "formation_energy_eV_per_atom": -0.919, "structure_is_by_analogy": true}, {"formula": "Th2Rh4Ga3", "space_group": "Cmce", "share_of_atoms": 0.346, "formation_energy_eV_per_atom": -0.939, "structure_is_from": "OQMD"}, {"formula": "Th2Rh3", "space_group": "Pmma", "share_of_atoms": 0.192, "formation_energy_eV_per_atom": -0.949, "structure_is_by_analogy": true}], "energy_above_that_mixture_meV_per_atom": 10}, "structure": {"cell": {"a": 4.333, "c": 9.252}, "sites": [["Th", "2c", "1/3", "2/3", 0.25], ["Rh", "4f", "1/3", "2/3", 0.579], ["Ga", "2a", 0, 0, 0]], "relaxed_in": "r²SCAN", "before_relaxation": {"source": "a calculated one from the Open Quantum Materials Database", "space_group": "P6_3/mmc", "cell": {"a": 4.374, "c": 9.242}, "sites": [["Th", "2c", "1/3", "2/3", 0.25], ["Rh", "4f", "1/3", "2/3", 0.5805], ["Ga", "2a", 0, 0, 0]]}}, "notes_on_the_results": {"notes": ["The relaxed crystal is itself among the listed phases, one from OQMD.", "No lower state came from starting with parallel or opposed spins."]}, "run_times": {"relaxation_and_ground_state": ["The learned potential PET-MAD, first guess at the structure, which DFT may not use (8 atoms): 15 s on 4 vCPUs (AMD EPYC).", "Our DFT code, r²SCAN single point, 8 runs: from 10 s (8 atoms, 256 k-points, light settings) to 36 s (16 atoms, 128 k-points, spin-polarised, light settings) on 4 vCPUs (Intel Xeon), summing to 2.2 min.", "Our DFT code, r²SCAN single point, 2 runs (16 atoms, 128 k-points, spin-polarised, light settings): 18 to 29 s each on 16 vCPUs (Intel Xeon).", "Our DFT code, r²SCAN relaxation (8 atoms, 324 k-points, 6 steps): 17 s on 4 vCPUs (Intel Xeon).", "Our DFT code, r²SCAN relaxation (8 atoms, 864 k-points, 4 steps): 13 s on 16 vCPUs (Intel Xeon).", "Our DFT code, r²SCAN single point with band energies (8 atoms, 405 k-points, bands at 128 k-points): 30 s on 4 vCPUs (Intel Xeon).", "Our DFT code, r²SCAN single point with density of states (8 atoms, 196 k-points, 1,568-point k-mesh for the density of states): 13 s on 4 vCPUs (Intel Xeon).", "Our DFT code, r²SCAN+SOC single point with density of states (8 atoms, 196 k-points, 1,568-point k-mesh for the density of states): 17 s on 16 vCPUs (Intel Xeon).", "Together these used 34 vCPU-minutes."]}}